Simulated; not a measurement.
{"formula": "TlBr", "space_group": "Pm-3m", "property": "the elastic constants, and the bulk, shear and Young's moduli, in a hybrid", "method": {"name": "small strains in a hybrid, starting from the crystal as relaxed in r²SCANh", "program": "dft", "run_in": "r²SCANh", "as_run": ["The DFT code strained the relaxed crystal in r²SCANh. Its stresses are corrected for a coarse k-mesh by runs of r²SCAN."], "in_general": "The crystal is strained slightly along each independent direction, in the hybrid that relaxed it and its own magnetic order. Each cell's atoms are relaxed on a coarse k-mesh, and r²SCAN's change of stress on a fine one corrects for that, except in a magnetic or correlated insulator, or where a strain nearly closes r²SCAN's gap. The moduli are Hill's means at 0 K. The DFT code relaxes the crystal and each strained cell's atoms, and gives the stresses. Our own scripts combine them and fit the constants."}, "notes": ["The DFT code strained the relaxed crystal in r²SCANh. Its stresses are corrected for a coarse k-mesh by runs of r²SCAN."], "structure": {"cell": {"a": 3.997}, "sites": [["Tl", "1a", 0, 0, 0], ["Br", "1b", 0.5, 0.5, 0.5]], "relaxed_in": "r²SCANh", "starting_structure": "a measured one from the Crystallography Open Database"}, "values": {"bulk_modulus_in_GPa": 25, "shear_modulus_in_GPa": 10, "Young's_modulus_in_GPa": 27}, "notes_on_the_results": {"notes": ["Elastic constants in GPa (atoms relaxed under strains of about 1%): C₁₁ = 42.3, C₁₂ = 15.6, C₄₄ = 8.6.", "A polycrystal, by Hill's mean: bulk modulus 24.5 GPa, shear modulus 10.3 GPa, Young's modulus 27.0 GPa, Poisson's ratio 0.32.", "Held at the hybrid's lattice and not its own, and with its atoms relaxed, r²SCAN gives a bulk modulus of 24.6 GPa and a shear modulus of 10.2 GPa."]}, "run_times": {"this_calculation": ["r²SCAN relaxation in a fixed cell for the elastic constants, 3 runs (2 atoms, 250 k-points, 1 step): 2 to 4 s each on 4 vCPUs (AMD EPYC), summing to 10 s.", "r²SCANh relaxation in a fixed cell for the elastic constants, 2 runs (2 atoms, 5×5×5 k-mesh, 1 step): 19 s each on 16 vCPUs (AMD EPYC).", "r²SCAN single point for the elastic constants, 4 runs (2 atoms): from 1 s (5×5×5 k-mesh) to 2 s (250 k-points) on 4 vCPUs (AMD EPYC), summing to 6 s.", "Together these used 11 vCPU-minutes."]}}